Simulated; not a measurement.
{"step": "cyclo[CH(CH2CH3)CH2CH2CH2CH2]* → cyclo[C(CH2CH3)CH2CH2CH2CH2]* + H*", "face": "CoSi₂(110)", "about": "Part of a network of reactions for the thermal atomic layer deposition of CoSi2 on itself. The slab was cut from the crystal at rev-vdW-DF2's lattice (a = 5.349 Å), and is 7.6 Å thick, with its lowest 60% of atoms held and Co and Si outermost. In rev-vdW-DF2 its surface energy is 16% above that of the lowest face that was tried, (111), at chemical potentials midway between those of the film's equilibria with its two neighbouring solids. In rev-vdW-DF2's tests of this slab with Cl, CO and an adatom, a finer k-mesh than the energies' moved an energy of adsorption by up to 0.03 eV (1.8%), a wider cell (where the site was the same) by 0.02 eV (1.3%), and more held layers by 0.03 eV (1.8%), where the percentages are of those energies' mean size.", "method": "Plane-wave PAW DFT in our DFT code. rev-vdW-DF2 made the structures and vibrations, from starts that learned potentials proposed, and r²SCAN+rVV10, optB88-vdW and RPBE are single points on those structures. optB88-vdW is close kin to rev-vdW-DF2, so their agreement shows little, and RPBE has no dispersion, so it binds large fragments too weakly. A star marks what is adsorbed. Each fragment is alone in its cell on a clean face, where a film that grows is crowded and rough. Energies are electronic, with no zero-point energy unless they say so. The slab is Co30Si60, with its lowest 54 atoms held, in a cell of 1.21 nm² by 27.5 Å, with a dipole correction. Its k-mesh is 2×2 shifted for structures and 3×3 shifted for energies, which are extrapolated from a Gaussian smearing of 0.2 eV. Each energy had a search for lower electronic states. rev-vdW-DF2's also tested for a magnet, and the other methods have spin only where it found one. Wavenumbers are with the slab held still, so by the reduced mass the stretch of a bond to one of its atoms is too low, by up to about half where that atom is much the lighter. Reactants and products are each at their lowest found, and apart, from runs that aren't among those timed here. Free molecules and solids were relaxed in rev-vdW-DF2 too, in cells and meshes of their own, and each method has one cutoff for them and the slab. Atoms count as bonded within 1.22 times the sum of their covalent radii plus 0.1 Å, and hollows of different stacking aren't told apart.", "search": "The learned potential PET-MAD began 18 scans and 40 guesses with the bonds half made, and refined the lowest, which it also tried at 24 other places. Another learned potential climbed from 32 copies of the lowest tops. DFT tried 4 of the lowest paths, and a lower one may exist. Moves between sites and conformers are taken to be faster than the step. One calculator jumped between all these structures, which is the likely cause of any warning on its trajectory's energy.", "known_errors": ["Against 15 barriers of small molecules on Ru, Rh, Ir and NiAl, derived from measurements (three are those of functionals that match molecular beams, one of them RPBE), the mean absolute error was 0.41 eV (46% of the mean size) in rev-vdW-DF2, 0.50 (55%) in r²SCAN+rVV10, 0.35 (39%) in optB88-vdW and 0.16 (18%) in RPBE. On average rev-vdW-DF2 put the 7 from the gas 0.56 eV (77%) too low, the 5 splittings on the surface 0.29 eV (31%) too low and the 3 recombinations 0.28 eV (22%) too high. In rev-vdW-DF2, 29 differences between them of over 0.2 eV (0.87 on average) were 58% off, and 86% had the right sign. So rev-vdW-DF2 missed our pass mark (0.2 eV and 25%, with differences under 50% off and 85% right in sign). RPBE met it. Trends between faces are barely tested. No measured case had a halogen, a precursor or a large ligand, or was on Mo or a silicide.", "A random 162 steps were searched again on PET-MAD alone, about three times as hard and from another seed. In rev-vdW-DF2 its top was over 0.1 eV lower (about 14% of a typical barrier) in 24, and that much higher in 11. Only 10 of the lower ones were converged saddles that lead to the products, and those were at most 0.5 eV lower.", "As a test of the program alone, VASP made r²SCAN+rVV10 single points on the same structures for 1099 steps of smaller fragments without spin. Its barriers differed from our DFT code's by a mean 0.004 eV (0.6% of their mean size), and by at most 0.03."], "outcome": "The top is a saddle that was converged on DFT's forces, with a negative curvature along its mode. DFT relaxations from its two sides gave the structures before and after it. Those could stop at 0.05 eV/Å, so either may be a shelf and no true minimum.", "top_above_the_reactants_eV": {"rev-vdW-DF2": 1.24, "r²SCAN+rVV10": 1.26, "optB88-vdW": 1.34, "RPBE": 1.43, "range": "0.19 eV, 14% of their mean size (0.10 eV without RPBE)"}, "top_above_the_free_molecule_eV": {"rev-vdW-DF2": 0.56, "r²SCAN+rVV10": 0.48, "optB88-vdW": 0.53, "RPBE": 1.8, "range": "1.32 eV, 157% of their mean size (0.08 eV without RPBE)", "signs": "agree"}, "reaction_energy_eV": {"rev-vdW-DF2": 0.4, "r²SCAN+rVV10": 0.32, "optB88-vdW": 0.44, "RPBE": 0.78, "range": "0.46 eV, 95% of their mean size (0.12 eV without RPBE)", "signs": "agree"}, "rates": {"about": "By transition-state theory, at kT/h over the highest in free energy of the top and the two sides, with no tunnelling, diffusion or count of equivalent paths. Where two fragments meet, a constant is per site, and is to be multiplied by both coverages. The adsorbate's atoms vibrate harmonically on a rigid slab, with imaginary modes and those under 50 cm⁻¹ raised to that, which understates the entropy of what is loosely bound.", "°C": [200, 300, 400], "forward": {"rev-vdW-DF2_zero_point_change_to_the_top_eV": -0.11, "rev-vdW-DF2_prefactor_over_the_top_at_300_°C_per_s": "2.3e+12", "log10_rate_constant_per_s": {"rev-vdW-DF2": [0.2, 2.4, 3.9], "r²SCAN+rVV10": [0.0, 2.2, 3.8], "optB88-vdW": [-0.8, 1.6, 3.2], "RPBE": [-1.8, 0.7, 2.5], "range": [2.0, 1.7, 1.4], "range_without_RPBE": [1.0, 0.8, 0.7]}}, "backward": {"rev-vdW-DF2_zero_point_change_to_the_top_eV": 0.0, "rev-vdW-DF2_prefactor_over_the_top_at_300_°C_per_s": "1.6e+13", "log10_rate_constant_per_s": {"rev-vdW-DF2": [4.2, 5.8, 7.0], "r²SCAN+rVV10": [3.2, 5.0, 6.3], "optB88-vdW": [3.6, 5.4, 6.6], "RPBE": [6.2, 7.5, 8.4], "range": [3.0, 2.5, 2.1], "range_without_RPBE": [1.0, 0.8, 0.7]}}, "from_the_gas": {"about": "Of an ideal gas that is trapped at every collision, and then either leaves or takes this step, on 15 sites a nm².", "collisions_per_site_and_s_at_10_Pa": [8100.0, 7400.0, 6800.0], "log10_chance_per_collision": {"rev-vdW-DF2": [-10.0, -9.0, -8.3], "r²SCAN+rVV10": [-9.1, -8.3, -7.7], "optB88-vdW": [-9.7, -8.7, -8.0], "RPBE": [-23.2, -19.9, -17.6], "range": [14.1, 11.6, 9.9], "range_without_RPBE": [0.9, 0.7, 0.6]}}}, "in_rev-vdW-DF2": {"apart": {"cyclo[CH(CH2CH3)CH2CH2CH2CH2]*": "no bond to the slab", "cyclo[C(CH2CH3)CH2CH2CH2CH2]*": "C to 1 Si", "H*": "H to 1 Co and 1 Si"}, "along_the_path": {"before": {"eV_against_the_top_on_the_structures_mesh": -1.1, "parting_C8–H9_Å": 1.14, "bonded": "no bond to the slab"}, "top": {"eV_against_the_top_on_the_structures_mesh": 0.0, "parting_C8–H9_Å": 1.74, "bonded": "C to 1 Co; H to 1 Co and 1 Si"}, "after": {"eV_against_the_top_on_the_structures_mesh": -0.16, "parting_C8–H9_Å": 2.35, "bonded": "C to 1 Co; H to 1 Co and 1 Si"}}, "at_the_top": {"bonds_to_the_slab_Å": {"C8–Co(s)": [2.27], "H9–Co(s)": [1.54], "H9–Si(s)": [1.9]}, "own_bonds_Å": {"C1–C5": 1.53, "C5–C8": 1.54, "C8–C10": 1.55, "C10–C13": 1.55, "C13–C16": 1.55, "C8–C19": 1.54, "C16–C19": 1.54}, "bader_charge_e": -0.26, "bader_charges_e": {"C1": 0.02, "C5": 0.04, "C8": -0.13, "C10": 0.03, "C13": 0.03, "C16": 0.04, "C19": 0.02}, "work_function_eV": {"clean": 5.09, "with_it": 4.57}, "d_band_centre_of_the_bonded_atoms_when_clean_eV": -1.17, "largest_move_of_a_slab_atom_Å": 0.24, "wavenumbers_cm-1": "705i 50 51 56 117 123 138 160 194 207 288 308 374 452 586 620 644 721 769 776 793 875 889 921 950 996 1001 1014 1033 1061 1112 1148 1173 1196 1211 1248 1251 1267 1278 1289 1306 1362 1413 1417 1426 1437 1441 1449 1459 1802 2890 2893 2928 2929 2930 2952 2964 2973 2983 2990 2993 3007 3008", "structure_Å": "C1 0.00 0.00 3.32; H2 -0.53 0.12 2.36; H3 -0.42 0.73 4.03; H4 -0.24 -1.00 3.70; C5 1.51 0.16 3.16; H6 1.97 0.11 4.16; H7 1.93 -0.70 2.61; C8 2.00 1.46 2.50; H9 0.76 1.54 1.28; C10 3.51 1.65 2.79; H11 3.96 2.37 2.10; H12 4.07 0.71 2.69; C13 3.56 2.23 4.23; H14 4.34 2.99 4.31; H15 3.80 1.44 4.97; C16 2.14 2.82 4.50; H17 2.18 3.85 4.85; H18 1.62 2.23 5.27; C19 1.40 2.71 3.15; H20 0.31 2.67 3.26; H21 1.63 3.60 2.54; Co(s) 1.87 1.30 0.24; Si(s) -0.09 2.65 0.01"}}, "notes": ["In RPBE the reactant lies above the free molecule at this structure, so that method's rates here mean little.", "No barrier was sought between the gas and its adsorbed state."], "run_times": ["a search for a fragment's poses with the learned potential PET-MAD (111 atoms): 989 s on 16 vCPUs (Intel Xeon).", "a search for a step's saddles with the learned potential PET-MAD (111 atoms): 2,241 s on 16 vCPUs (Intel Xeon).", "rev-vdW-DF2 search for a saddle and its ends in our DFT code, with the learned potential PET-MAD choosing the steps, 2 runs (111 atoms): 452 to 933 s each on 16 vCPUs (AMD EPYC).", "rev-vdW-DF2 relaxation of a slab in our DFT code (90 atoms): 25 s on 16 vCPUs (AMD EPYC).", "rev-vdW-DF2 single point on a slab in our DFT code, with a search for lower electronic states, 3 runs (90 to 111 atoms): 54 to 509 s each on 16 vCPUs (AMD EPYC, Intel Xeon).", "r²SCAN+rVV10 single point on a slab in our DFT code, with a search for lower electronic states, 2 runs (90 to 111 atoms): 262 to 311 s each on 16 vCPUs (Intel Xeon).", "optB88-vdW single point on a slab in our DFT code, with a search for lower electronic states, 2 runs (90 to 111 atoms): 86 to 91 s each on 16 vCPUs (AMD EPYC).", "RPBE single point on a slab in our DFT code, with a search for lower electronic states, 2 runs (90 to 111 atoms): 65 to 74 s each on 16 vCPUs (AMD EPYC, Intel Xeon).", "searches for saddles and their ends with a learned potential, and not DFT (111 atoms): 25 s on one shared H100.", "rev-vdW-DF2 force constants of an adsorbate by finite differences in our DFT code, 4 runs (111 atoms): 467 to 984 s each on 16 vCPUs (AMD EPYC, Intel Xeon)."]}